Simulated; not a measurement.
{"formula": "Tl2ReCl2F4", "space_group": "C2/m", "property": "band gap", "method": {"name": "HSE06, without phonons or spin–orbit coupling", "program": "dft", "known_error": "In our one test on a magnet of a 4d or 5d metal HSE06's gap was about 2 eV wider than the measured one, and in 44 magnetic insulators of 3d metals it missed by 0.7 eV on average."}, "notes": ["Whether the gap is direct is judged in the zone of the magnetic cell, which is twice as large as the crystal's primitive cell and folds its bands.", "Excitations within a partly filled d shell can absorb light far below this gap.", "Spin–orbit coupling, which is left out, may change this gap.", "The remaining notes are on the crystal's structure and ground state.", "The magnetic orders were compared without spin–orbit coupling, which is strong on Re, and can change which is lowest.", "r²SCAN+rVV10 can choose the wrong magnetic order, or give one to a crystal that really has none."], "caution": "The crystal's structure or ground state is in some doubt; see the notes after the results.", "structure": {"cell": {"a": 11.283, "b": 6.277, "c": 4.996, "beta": 93.34}, "sites": [["Tl", "4i", 0.3627, 0, 0.3008], ["Re", "2a", 0, 0, 0], ["Cl", "4i", 0.181, 0, 0.7862], ["F", "8j", 0.0627, 0.2317, 0.2302]], "relaxed_in": "r²SCAN+rVV10", "starting_structure": "a calculated one from the Alexandria database"}, "values": {"band_gap_eV": 3.34, "gap_type": "indirect", "least_direct_gap_eV": 3.41, "band_gap_with_spin_orbit_eV": null}, "ground_state": {"method": "r²SCAN+rVV10", "program": "dft", "energy_above_hull_meV_per_atom": 32, "band_gap_eV": 1.94, "band_gap_with_spin_orbit_eV": 1.73, "magnetic_order": "antiferromagnetic"}, "notes_on_the_results": {"notes": ["HSE06 with spin–orbit coupling isn't set up here for magnets. The change that the coupling makes in r²SCAN+rVV10 would leave a gap of 3.13 eV, but what it does to this partly filled shell there needn't hold in HSE06.", "The remaining notes are on the crystal's structure and ground state.", "The crystal's strongest bonds, judged by their lengths, formed layers before its relaxation, and now form a three-dimensional network."]}, "run_times": {"this_property": ["HSE06 single point with band energies (18 atoms, 30 k-points, bands at 6 k-points, spin-polarised): 70 s on 16 vCPUs (Intel Xeon)."]}}